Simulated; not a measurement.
{"title": "Ligand's removal by a hydrogen atom, on α-cristobalite SiO₂(101) with 4.9 single silanols per nm²: first SnMe(NMe₂)₃ binds at O–H and loses NMe₂ as HNMe₂; and in this step an H atom takes the grafted group's NMe₂, as HNMe₂", "sort": "ligand's removal by a hydrogen atom", "process": "Steps of this sort occur in a plasma's half-cycle of atomic layer deposition. These molecules and this surface are one of many combinations that were calculated for comparison, and need not be a working process.", "equation": "O–SnMe(NMe₂)₂* + H → O–SnMe(NMe₂)* + HNMe₂", "notation": "A star marks what is bound to the surface. The atoms before a grafted atom count the surface's hydrogens that its ligands have taken, and it may be bonded to more. Me is methyl and NMe₂ is dimethylamido.", "surface": "α-cristobalite SiO₂(101) with 4.9 single silanols per nm², carrying the product of O–H* + SnMe(NMe₂)₃ → O–SnMe(NMe₂)₂* + HNMe₂. Its Sn atom is bonded to one O of the face's own", "molecules": ["SnMe(NMe₂)₃, tris(dimethylamido)(methyl)tin", "H, hydrogen atom", "HNMe₂, dimethylamine"], "series": [{"series": "on α-cristobalite SiO₂(101) with 4.9 single silanols per nm²: first MMe(NMe₂)₃ binds at O–H and loses NMe₂ as HNMe₂; and in this step an H atom takes the grafted group's NMe₂, as HNMe₂", "what_changes": "the central atom M", "here": "Sn"}, {"series": "on α-cristobalite SiO₂(101) with 4.9 single silanols per nm²: first a precursor of Sn binds at O–H and loses NMe₂ as HNMe₂; and in this step an H atom takes the grafted group's NMe₂, as HNMe₂", "what_changes": "the rest of the precursor", "here": "SnMe(NMe₂)₃"}, {"series": "on α-cristobalite SiO₂(101) with 4.9 single silanols per nm²: first SnMe(NMe₂)₃ binds at O–H and loses NMe₂ as HNMe₂; and in this step an H atom takes the grafted group's L, as HL", "what_changes": "which ligand L reacts", "here": "NMe₂"}], "method": {"slab": "The slab was cut from the bulk crystal, with two sheets of tetrahedra. Its lowest layers are held at the bulk's places, and their cut bonds are capped with H. Its top was annealed with the learned potential PET-MAD-S 1.6, and r²SCAN+rVV10 then chose among several forms. The cell has r²SCAN+rVV10's own lattice constants. For this record DFT relaxed all but the 40 held atoms of the slab's 134 (SnSi₃₂C₅H₃₀N₂O₆₄), in a periodic cell of 12.86 by 12.86 Å at 99° (1.63 nm²) that is 25 Å high. Any DFT that went into making the slab beforehand, as for its lattice constants, was done in our DFT code, another plane-wave PAW code.", "dft": "Plane-wave PAW DFT in VASP 6.6.1, with a cutoff of 500 eV, the Γ point alone, Gaussian smearing of 0.01 eV and a dipole correction. Each gas is one molecule in a box, at the same cutoff. The PAW datasets are VASP's C_GW_new, H_GW, N_GW_new, O_GW_new, Si and Sn_d, whose projectors are applied in real space on slabs. Structures were converged on r²SCAN+rVV10's own forces, to 0.03 eV/Å unless a doubt says otherwise, by our optimiser, in which a learned potential only chooses the next point. Each energy is then a single point from a fresh start, with its total moment held at a whole number. Where a closed shell on a slab had orbitals that polarise easily, or a narrow gap, a start with opposed moments was tried too, and a triplet if that won, if the gap was narrow or, in r²SCAN+rVV10, if one atom had filled and empty levels close together. A molecule with a small gap was tried at other total moments. Other methods began from r²SCAN+rVV10's moments, and on a slab kept an open shell's total. The lowest state is given, and that search can miss a lower one. The values in HSE06-D3(BJ), rev-vdW-DF2 and RPBE are such single points on r²SCAN+rVV10's structures, and not those methods' own minima or saddles. RPBE has no dispersion term, so can put a state that dispersion binds, as it does a large adsorbed molecule, far too high. Short launches in RPBE start each run, seed its spins, and print the charges of r²SCAN+rVV10's orbitals, which they then hold still. Their energies and forces, of which VASP can warn, aren't used.", "search": "Paths were searched with the potential PET-MAD (PET-MAD-S 1.6, learned from r²SCAN without spin), with D3(BJ) added. From 2 choices of reacting atoms it relaxed 201 poses with the bonds half made, tried to climb from 14 of them to saddles, and drove the bonds from 20 other starts, and found 12 paths, repeats included. One of the lowest paths was then tried in DFT. Each saddle has a negative curvature in DFT, and was followed down on both sides. A lower path, or another reaction altogether, may exist. Any barrier between the gas and the path's start wasn't searched for in DFT.", "zero_point_terms": "They are harmonic, from the vibrations of 17 atoms at and around the reacting bonds, with all the others held. Each is for r²SCAN+rVV10's own states, and needn't suit a method whose value is between others. DFT's are from central differences of 0.03 Å, which soften the turning of an X–H, so that a free H₂'s or HF's reads up to about 200i cm⁻¹. "}, "known_errors": ["This sort of step hasn't been checked against measurements. Where 17 of our saddles' energies from the gas were set against experiments, mostly for small molecules on silicon and metals, r²SCAN+rVV10 was off by 0.38 eV on average (70% of their mean size), and too low in 16. On the same structures the error was 0.30 eV (55%) in rev-vdW-DF2, 0.28 eV (51%) in RPBE. These checks, and any counts of repeated searches, are from calculations in our DFT code, another code. On our DFT code's structures for 81 cases, VASP's barriers and energies differed from that code's by a mean 0.016 eV in r²SCAN+rVV10 (1.4% of their mean size), by 0.009 eV or less in HSE06-D3(BJ) and RPBE (under 1%), and by 0.031 eV in rev-vdW-DF2 (3%). In the 38 quickest of 64 cases that were repeated whole, r²SCAN+rVV10's values differed by a median 0.013 eV (1%). But three of those searches ended with another path or site, and had values up to fourfold, or 1.5 eV, apart.", "In 97 random steps of this kind, searched with one potential, a second search with twice the tries found a path more than 0.1 eV lower, or one with no barrier, in 16, where barriers averaged 0.9 eV. Three slower ones hadn't ended, and neither search can find a mechanism that wasn't among its routes.", "In our DFT code, a finer k-mesh moved barriers and reaction energies by under 0.01 eV on average (under 1%), and by 0.17 eV at most.", "Energies are electronic ones, extrapolated to no smearing, with no zero-point, thermal or entropy terms and no spin–orbit coupling. They hold for this slab and coverage, and the slab's size wasn't varied for this case."], "doubts": ["Some of these results are doubtful; see the notes after them."], "reacting_bonds": {"site_and_mechanism": "at the ligand's N", "bonds_to_form": ["H135–N118"], "bonds_free_to_break_or_stay": ["Sn112–N118"]}, "outcome": "Two saddles were found on the path.", "values": [{"quantity": "barrier, with further reactions", "definition": "The energy of saddle 2 less that of the path's start. It's the path's largest rise from a minimum to a later saddle. In HSE06-D3(BJ), rev-vdW-DF2 and RPBE, another of the path's saddles or minima gives a larger value, which is the one given. It isn't that of the equation as written, since other bonds have changed too (in the path's start, H109–N127 formed).", "eV": {"r²SCAN+rVV10": 0.72, "HSE06-D3(BJ)": 0.7, "rev-vdW-DF2": 0.7, "RPBE": 0.49}}, {"quantity": "saddle's energy from the gas", "definition": "The energy of saddle 2 less that of the reactants apart. It's negative where the saddle lies below the gas's level. In HSE06-D3(BJ), rev-vdW-DF2 and RPBE, another of the path's saddles or minima gives a larger value, which is the one given.", "eV": {"r²SCAN+rVV10": -0.81, "HSE06-D3(BJ)": -0.58, "rev-vdW-DF2": -0.76, "RPBE": -0.49}}, {"quantity": "reverse barrier", "definition": "The energy of saddle 2 less that of the path's end. It's the largest such rise on the way back from the path's end. In HSE06-D3(BJ), rev-vdW-DF2 and RPBE, another of the path's saddles or minima gives a larger value, which is the one given.", "eV": {"r²SCAN+rVV10": 1.22, "HSE06-D3(BJ)": 1.33, "rev-vdW-DF2": 1.38, "RPBE": 1.43}}, {"quantity": "adsorption energy, with the surface already a radical", "definition": "The energy of intermediate 1 less that of the reactants apart. In that state the surface already has unpaired spins, so the gas isn't merely adsorbed. Only places near the reacting sites were searched.", "eV": {"r²SCAN+rVV10": -1.01, "HSE06-D3(BJ)": -0.86, "rev-vdW-DF2": -0.94, "RPBE": -0.73}}, {"quantity": "reaction energy", "definition": "The energy of the products apart less that of the reactants apart. It's negative where the step releases energy. The surface after was relaxed from this path's end, and may not be in its lowest form.", "eV": {"r²SCAN+rVV10": -1.53, "HSE06-D3(BJ)": -1.47, "rev-vdW-DF2": -1.71, "RPBE": -2.19}}, {"quantity": "reaction energy before anything leaves", "definition": "The energy of the path's end less that of the reactants apart.", "eV": {"r²SCAN+rVV10": -2.03, "HSE06-D3(BJ)": -1.91, "rev-vdW-DF2": -2.14, "RPBE": -1.92}}, {"quantity": "desorption energy of what leaves", "definition": "The energy of the products apart less that of the path's end. It includes the surface's relaxation afterwards, and no barrier to it was searched for.", "eV": {"r²SCAN+rVV10": 0.49, "HSE06-D3(BJ)": 0.45, "rev-vdW-DF2": 0.43, "RPBE": -0.27}}], "rate_constants": {"about": "log₁₀ of rates in s⁻¹ over one saddle at one site, by harmonic transition-state theory. Each takes its method's energies, and r²SCAN+rVV10's quantum vibrations of the atoms that the zero-point terms cover, with those under 50 cm⁻¹ raised to that. The spread is that of the methods with dispersion. It isn't the whole error, since tunnelling, other paths, anharmonic motion and the other atoms' entropy are left out. None is given where a barrier is too low for the theory, or from a molecule that the method binds by under 3kT. They haven't been checked against measurements, and aren't rates of growth or etching.", "tables": [{"of": "Backwards from the path's end over saddle 2. The molecule can desorb instead, so this doesn't rank gases by how readily they react. In HSE06-D3(BJ), rev-vdW-DF2 and RPBE another saddle or minimum gives a larger rise, so there the step is probably slower.", "rates": [{"celsius": 100, "log10_per_second": {"r²SCAN+rVV10": -0.1, "HSE06-D3(BJ)": -0.8, "rev-vdW-DF2": -0.9, "RPBE": null}, "spread_in_decades": 0.8}, {"celsius": 200, "log10_per_second": {"r²SCAN+rVV10": 2.9, "HSE06-D3(BJ)": 2.3, "rev-vdW-DF2": 2.2, "RPBE": null}, "spread_in_decades": 0.7}, {"celsius": 300, "log10_per_second": {"r²SCAN+rVV10": 4.8, "HSE06-D3(BJ)": 4.3, "rev-vdW-DF2": 4.3, "RPBE": null}, "spread_in_decades": 0.5}, {"celsius": 400, "log10_per_second": {"r²SCAN+rVV10": 6.1, "HSE06-D3(BJ)": 5.7, "rev-vdW-DF2": 5.7, "RPBE": null}, "spread_in_decades": 0.4}]}]}, "notes": ["A separate search over sites and conformers found no product of this equation alone that lies more than 0.05 eV below this path's.", "HSE06-D3(BJ)'s exact exchange is on VASP's coarser grid (PRECFOCK = Fast). "], "states": {"about": "All of these are r²SCAN+rVV10's, unless a key names another method. An atom's number is its place in the cell, and a bonded neighbour is any atom within about 1.3 times the sum of the covalent radii, which at a saddle can be a mere contact. Energies count from the surface before the step, with any arriving gas far away. An imaginary wavenumber is from DFT's curvature along a direction that the optimiser's model gave, so its size is roughly a lower limit. Stiff vibrations are the harmonic ones above 1300 cm⁻¹, of the atoms around the reacting bonds alone. An atom's moment is that within its Voronoi cell. A slab's gap and edges are those of the whole thin slab at its k-points, surface states and underside included, so they aren't the material's own. Where a molecule has no bound empty level, its LUMO is a state of its box. The dipole is the whole cell's, and is positive where its positive end is on top. Bader's charges are from VASP's smooth valence density, in basins that critic2 found, and in tests lay up to 0.23 e from those of our DFT code (about 6% of Si's, and 10% of H's). ", "in_order": [{"state": "the surface before the step", "is": "a minimum", "lengths_Å": {"Sn112–N118": 2.05}, "bonded_neighbours_Å": {"Sn112": "O98 1.96, N118 2.05, N127 2.06, C113 2.13", "N118": "C117 1.46, C119 1.47, Sn112 2.05"}, "bader_charges_e": {"Sn112": 2.01, "N118": -1.23}, "gap_eV": {"r²SCAN+rVV10": 4.24, "HSE06-D3(BJ)": 5.14}, "band_edges_from_the_vacuum_eV": {"r²SCAN+rVV10": {"highest_filled": -5.52, "lowest_empty": -1.29}, "HSE06-D3(BJ)": {"highest_filled": -6.19, "lowest_empty": -1.06}}, "dipole_e_Å": 0.89}, {"state": "the arriving gas", "is": "an atom of H", "bonded_neighbours_Å": {"H135": "none"}, "bader_charges_e": {"H135": 0.0}, "moments_muB": {"molecule": 1.0, "H135": 1.0}}, {"state": "the path's start", "is": "a minimum", "energy_eV": -1.52, "lengths_Å": {"H135–N118": 2.71, "Sn112–N118": 2.34}, "bonded_neighbours_Å": {"Sn112": "H135 1.72, O98 1.99, C113 2.13, N127 2.23, N118 2.34", "N118": "C119 1.43, C117 1.43, Sn112 2.34", "H135": "Sn112 1.72"}, "bader_charges_e": {"Sn112": 1.91, "N118": -1.0, "H135": -0.33}, "moments_muB": {"cell": 1.0, "N118": 0.79}, "gap_eV": {"r²SCAN+rVV10": 2.07, "HSE06-D3(BJ)": 3.23}, "dipole_e_Å": 0.96, "other_bonds_since_the_reactants": "H109–N127 and Sn112–H135 formed, and O106–H109 parted"}, {"state": "saddle 1", "is": "a saddle", "energy_eV": -0.81, "lengths_Å": {"H135–N118": 2.41, "Sn112–N118": 2.55}, "angles_deg": {"Sn112–N118–H135": 41}, "bonded_neighbours_Å": {"Sn112": "H135 1.74, O98 1.99, N127 2.08, N118 2.55, C113 2.14", "N118": "C117 1.44, C119 1.44, Sn112 2.55", "H135": "Sn112 1.74"}, "bader_charges_e": {"Sn112": 1.92, "N118": -0.95, "H135": -0.32}, "moments_muB": {"cell": 1.0, "N118": 0.75}, "gap_eV": {"r²SCAN+rVV10": 2.19, "HSE06-D3(BJ)": 3.21}, "dipole_e_Å": 0.77, "other_bonds_since_the_reactants": "Sn112–H135 formed"}, {"state": "intermediate 1", "is": "a minimum", "energy_eV": -1.01, "lengths_Å": {"H135–N118": 2.73, "Sn112–N118": 3.57}, "bonded_neighbours_Å": {"Sn112": "H135 1.71, O98 1.97, N127 2.07, C113 2.12", "N118": "C117 1.43, C119 1.43", "H135": "Sn112 1.71"}, "bader_charges_e": {"Sn112": 1.85, "N118": -0.89, "H135": -0.3}, "moments_muB": {"cell": 1.0, "N118": 0.81}, "gap_eV": {"r²SCAN+rVV10": 2.98, "HSE06-D3(BJ)": 4.08}, "dipole_e_Å": 0.86, "other_bonds_since_the_reactants": "Sn112–H135 formed"}, {"state": "saddle 2", "is": "a saddle", "energy_eV": -0.81, "lengths_Å": {"H135–N118": 1.72, "Sn112–N118": 3.28}, "angles_deg": {"Sn112–N118–H135": 19}, "imaginary_wavenumber_per_cm": 590, "bonded_neighbours_Å": {"Sn112": "H135 1.75, O98 1.97, N127 2.08, C113 2.14", "N118": "C117 1.44, C119 1.44", "H135": "Sn112 1.75"}, "bader_charges_e": {"Sn112": 1.73, "N118": -0.91, "H135": -0.15}, "moments_muB": {"cell": 1.0, "N118": 0.66}, "gap_eV": {"r²SCAN+rVV10": 2.07, "HSE06-D3(BJ)": 2.97}, "dipole_e_Å": 0.9, "other_bonds_since_the_reactants": "Sn112–H135 formed"}, {"state": "the path's end", "is": "a minimum", "energy_eV": -2.03, "lengths_Å": {"H135–N118": 1.02, "Sn112–N118": 3.56}, "bonded_neighbours_Å": {"Sn112": "O98 1.99, N127 2.10, C113 2.17", "N118": "H135 1.02, C117 1.46, C119 1.46", "H135": "N118 1.02"}, "bader_charges_e": {"Sn112": 1.43, "N118": -1.13, "H135": 0.36}, "moments_muB": {"cell": 1.0, "Sn112": 0.41, "N127": 0.17, "C113": 0.15}, "gap_eV": {"r²SCAN+rVV10": 1.26, "HSE06-D3(BJ)": 1.88}, "dipole_e_Å": 0.83}, {"state": "the surface after the step", "is": "a minimum", "stiff_vibrations_per_cm": [1420, 1438, 3031, 3141, 3154], "bonded_neighbours_Å": {"Sn112": "O98 1.99, N127 2.10, C113 2.18"}, "bader_charges_e": {"Sn112": 1.43}, "moments_muB": {"cell": 1.0, "Sn112": 0.5, "N127": 0.18, "C113": 0.15}, "gap_eV": {"r²SCAN+rVV10": 1.29, "HSE06-D3(BJ)": 1.91}, "band_edges_from_the_vacuum_eV": {"r²SCAN+rVV10": {"highest_filled": -5.32, "lowest_empty": -4.03}, "HSE06-D3(BJ)": {"highest_filled": -5.75, "lowest_empty": -3.84}}, "dipole_e_Å": 0.61}, {"state": "the leaving gas", "is": "a molecule of C₂H₇N", "lengths_Å": {"H135–N118": 1.01}, "bonded_neighbours_Å": {"N118": "H135 1.01, C119 1.45, C117 1.45", "H135": "N118 1.01"}, "bader_charges_e": {"N118": -1.14, "H135": 0.39}, "homo_lumo_gap_eV": {"r²SCAN+rVV10": 5.13, "HSE06-D3(BJ)": 5.61}}]}, "structures": {"about": "Positions in Å of the reacting groups and the atoms that hold them, with the vacuum along +z. The slab is periodic in its plane, so two bonded atoms may be printed a cell apart. The minima and saddles are r²SCAN+rVV10's.", "the path's start": "O98 1.58 11.20 13.94; Sn112 0.69 11.25 15.72; C113 -1.40 11.67 15.70; C117 1.52 8.08 15.68; N118 0.40 8.95 15.45; C119 -0.87 8.31 15.23; H120 1.51 7.24 14.98; H121 2.46 8.63 15.61; H122 1.43 7.65 16.69; H123 -1.17 8.48 14.18; H124 -1.64 8.80 15.83; H125 -0.84 7.24 15.43; N127 1.42 13.33 16.05; H135 1.71 10.73 17.01", "saddle 1": "O98 1.46 11.25 13.89; Sn112 0.92 11.46 15.80; C113 -1.21 11.55 15.57; C117 4.07 9.99 16.79; N118 2.97 9.95 15.86; C119 2.51 8.61 15.62; H120 4.91 9.40 16.39; H121 4.41 11.02 16.95; H122 3.79 9.54 17.75; H123 1.64 8.61 14.96; H124 2.26 8.10 16.56; H125 3.31 8.04 15.14; N127 1.62 13.40 16.09; H135 1.16 10.61 17.31", "saddle 2": "O98 1.33 11.40 13.79; Sn112 0.94 11.50 15.72; C113 -1.19 11.45 15.85; C117 4.51 9.45 16.76; N118 3.53 9.49 15.70; C119 2.78 8.26 15.60; H120 5.31 8.75 16.46; H121 4.96 10.44 16.89; H122 4.10 9.09 17.71; H123 1.93 8.39 14.93; H124 2.43 7.89 16.57; H125 3.44 7.49 15.17; N127 1.57 13.44 16.11; H135 2.24 10.46 16.27", "the path's end": "O98 1.26 11.31 13.87; Sn112 0.55 11.40 15.72; C113 -1.60 11.70 15.64; C117 4.91 9.69 16.77; N118 3.77 9.88 15.88; C119 2.96 8.67 15.77; H120 5.57 8.93 16.34; H121 5.47 10.62 16.85; H122 4.62 9.35 17.78; H123 2.14 8.83 15.06; H124 2.53 8.35 16.73; H125 3.58 7.87 15.38; N127 1.42 13.26 16.14; H135 3.19 10.62 16.27"}, "notes_on_the_results": {"doubts": ["In intermediate 1 the surface's own atoms have moments of 1.1 μB in all, where they had almost none. So an electron has already passed, or a bond has opened, and any value that counts from that state isn't from the unreacted gas.", "By the path's start, H109–N127 formed, and O106–H109 parted too. The equation doesn't show that, and the energies include it.", "One of the potential's lowest adsorbed complexes reacted as DFT relaxed it, by this step or another, so there may be a way with no barrier, or a deeper well before the saddle."]}, "run_times": ["search for the lowest product with the learned potential PET-MAD and D3(BJ), 2 runs (135 to 144 atoms): 503 to 894 s each on 16 vCPUs (AMD EPYC, Intel Xeon).", "first guesses at the step's saddles with the learned potential PET-MAD and D3(BJ) (144 atoms): 712 s on 16 vCPUs (AMD EPYC).", "relaxations with a learned potential, and not DFT (134 atoms): 59 s on one shared H100.", "checks of the proposed structures with the learned potential PET-MAD and D3(BJ) (144 atoms): 108 s on 8 vCPUs (AMD EPYC).", "search for the step's paths with the learned potential PET-MAD and D3(BJ) (135 atoms): 6,004 s on 16 vCPUs (AMD EPYC).", "single points of a molecule or a capped cluster in HSE06-D3(BJ), ωB97M-V, r²SCAN+rVV10, in a triple-zeta basis, in PySCF, 2 runs (1 to 10 atoms): 4 to 39 s each on 8 vCPUs (Intel Xeon)."]}